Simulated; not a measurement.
{"formula": "RuSeS", "space_group": "P2_13", "property": "Raman spectrum", "method": {"name": "harmonic modes at Γ, from force constants, Born charges and Raman tensors by perturbation theory in r²SCAN, with Placzek's formula for a powder's areas at 532 nm and 300 K, off resonance", "program": "The DFT code, with our own scripts for the modes, their symmetries and their areas", "known_error": "In our tests on 40 insulators, half of 110 measured Raman lines were met within 1.4%, and nine in ten within 7%; the line of largest area was the one that is measured strongest in 8 of 10 crystals (whose spectra we took from memory), and no efficiency was set against a measured one."}, "notes": ["Strongest means of largest area. Widths aren't calculated, and a narrow line may stand taller.", "Only a few kinds of bond are examined in naming a mode's motion, so it may also stretch others.", "Stability away from Γ wasn't calculated."], "caution": "Some of these results are doubtful; see the notes after them.", "values": {"lines_allowed_by_symmetry": 14, "strongest_line_cm-1": 336, "strongest_line_percent_of_area": 57, "strongest_line_efficiency_1e-9_per_cm_per_sr": 12000, "total_efficiency_1e-9_per_cm_per_sr": 21000, "lines": [{"frequency_cm-1": 154, "symmetry": "A", "area_percent_of_strongest": 21, "kinetic_energy_and_motion": "Ru 56%, Se 39%"}, {"frequency_cm-1": 158, "symmetry": "T", "area_percent_of_strongest": "<1", "kinetic_energy_and_motion": "Ru 58%, Se 34%"}, {"frequency_cm-1": 173, "symmetry": "E", "area_percent_of_strongest": 9, "kinetic_energy_and_motion": "Ru 58%, Se 38%"}, {"frequency_cm-1": 209, "symmetry": "T", "area_percent_of_strongest": 1, "kinetic_energy_and_motion": "Ru 64%, Se 34%"}, {"frequency_cm-1": 223, "symmetry": "A", "area_percent_of_strongest": 3, "kinetic_energy_and_motion": "Se 58%, Ru 42%"}, {"frequency_cm-1": 231, "symmetry": "T", "area_percent_of_strongest": "<1", "kinetic_energy_and_motion": "Se 71%, Ru 28%"}, {"frequency_cm-1": 247, "symmetry": "E", "area_percent_of_strongest": 6, "kinetic_energy_and_motion": "Se 61%, Ru 35%"}, {"frequency_cm-1": 251, "symmetry": "T", "area_percent_of_strongest": "<1", "kinetic_energy_and_motion": "Se 54%, Ru 44%"}, {"frequency_cm-1": 271, "symmetry": "T", "area_percent_of_strongest": 3, "kinetic_energy_and_motion": "Se 60%, Ru 33%"}, {"frequency_cm-1": 336, "symmetry": "E", "area_percent_of_strongest": 24, "kinetic_energy_and_motion": "S 93%; stretches Ru–S"}, {"frequency_cm-1": 336, "symmetry": "A", "area_percent_of_strongest": 100, "kinetic_energy_and_motion": "S 94%; stretches Se–S"}, {"frequency_cm-1": 344, "symmetry": "T", "area_percent_of_strongest": "<1", "kinetic_energy_and_motion": "S 92%; stretches Ru–S"}, {"frequency_cm-1": 361, "symmetry": "T", "area_percent_of_strongest": 4, "kinetic_energy_and_motion": "S 83%, Ru 16%; stretches Ru–S"}, {"frequency_cm-1": 368, "symmetry": "T", "area_percent_of_strongest": "<1", "kinetic_energy_and_motion": "S 89%; stretches Ru–S and Se–S"}], "optical_modes_by_where_symmetry_allows_them": {"Raman": "3A + 3E", "Raman and infrared": "8T"}, "mean_electronic_permittivity": 15.48}, "structure": {"cell": {"a": 5.804}, "sites": [["Ru", "4a", 0.008, 0.008, 0.008], ["Se", "4a", 0.3821, 0.3821, 0.3821], ["S", "4a", 0.6151, 0.6151, 0.6151]], "relaxed_in": "r²SCAN", "starting_structure": "a calculated one from the Materials Project"}, "ground_state": {"method": "r²SCAN", "program": "dft", "energy_above_hull_meV_per_atom": 18, "magnetic_order": "none"}, "notes_on_the_results": {"notes": ["A spectrum might not resolve the strongest and the line at 335.9 cm⁻¹. As one line, they would have an efficiency of 14790 × 10⁻⁹ per cm and steradian, but only vibrations that symmetry makes equal count as one line here.", "In the vibration at 336 cm⁻¹, with the largest move of an atom taken as 0.1 Å, the first-order changes of length include +0.11 Å for Se–S (2.34 Å long) and −0.03 Å for Ru–S (2.38 Å long).", "With a least direct gap of only 1.02 eV in r²SCAN, the Raman strengths are rough, and in our test a gap of 1.2 eV gave ZnO the wrong strongest line. They grow fast as a gap narrows, so any error in the gap shows in them, and a laser of 2.33 eV that is near the real gap, or above it, gives other strengths, by resonance.", "Polar modes are given at their transverse frequencies, with only the Raman area that is scattered within about 15 cm⁻¹ of those. Their longitudinal and oblique waves scatter at other frequencies, up to 382 cm⁻¹, and are left out of the lines, the total and the shares.", "The remaining notes are on the crystal's structure and ground state.", "At its size, the gap in r²SCAN is typically 20 to 40% too narrow, by our tests, and can be under half the real one."]}, "run_times": {"this_property": ["r²SCAN DFPT Γ-point phonons, permittivity and Born charges with their ground state (12 atoms, 108 k-points, further k-points of its own for the field's response): 2.1 min on 4 vCPUs (Intel Xeon 6975P-C).", "r²SCAN DFPT Raman tensors and χ⁽²⁾ with their ground state (12 atoms, 4×4×4 k-mesh, 6×6×6 k-mesh for the density and further k-points of its own for the field's response): 58 s on 16 vCPUs (AMD EPYC).", "Together these used 24 vCPU-minutes."]}}